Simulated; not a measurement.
{"material": "amorphous Sn₇₉Si₁₄Ga₇ oxide", "family": "amorphous oxide semiconductors", "design": {"base": "Sn", "second": "Si", "second_percent": 14, "third": "Ga", "third_percent": 7, "fourth": null, "fourth_percent": 0}, "nominal_atomic_percent": {"Ga": 2.36, "O": 66.27, "Si": 4.72, "Sn": 26.64}, "method": "One cell of this glass, which learned potentials quenched from the melt and DFT then relaxed. One cell's values scatter about the glass's. Springs kept the hot anions from pairing. So fast a quench leaves more disorder than a real glass has, and the composition may really crystallise or unmix. VASP then calculated the cells in r²SCAN+rVV10 at one k-point, without spin. A cell counts as relaxed if no force is over 0.15 eV/Å. A learned potential proposes how the ions follow a strain or a field, and directions in which it slides are pinned. That can leave one cell's modulus a fifth too high. The moduli are Voigt's averages, an upper bound. Neighbours are counted within 1.32 times the cation's usual distance to its three nearest anions, and their means are over the cations. The mean bond length averages each kind of bond's median. The formation energy is from the elements' crystals and molecules, whose runs had their own cutoff and k-meshes, with no correction. The electrons' responses are plain r²SCAN's. The spectrum is of independent electrons on a finer mesh, with the empty bands raised by HSE06's shift. Tauc's line is fitted where α is 30,000 to 200,000 per cm, and no gap is given where it ends well below the cells' lowest transitions. The index is at 633 nm, from ε∞ in a finite field, with that spectrum's dispersion.", "check_against_measurements": {"summary": "Against measurements on dense films and bulk glasses of oxides and oxynitrides, this method's mean error, and its root-mean-square error in a change, were: density 1% low and 5% (45 cases); Young's modulus 18% low and 21% (29 cases); index 1% high and 3% (34 cases); dielectric constant κ 3% low and 37% (76 cases); Tauc gap 13% low and 23% (31 cases, and 1 with no value). Over amorphous materials of all sorts, they were 1% high and 2% for 50 bond lengths, and 1% high and 13% for 53 coordination numbers. No formation energy or thermal conductivity was compared.", "properties": {"density": {"bar": "met", "least_change_taken_as_resolved": "12%"}, "Young's modulus": {"bar": "missed, with an error in a change of 21% (23% among films), against a bar of 11% and 64% for predicting no change", "least_change_taken_as_resolved": "26%"}, "refractive index": {"bar": "missed, with an error in a change of 4.1% among films, against a bar of 3.5% and 19% for predicting no change", "least_change_taken_as_resolved": "7%"}, "dielectric constant κ": {"bar": "missed, with an error in a change of 37% (45% among films), against a bar of 15% and 90% for predicting no change", "least_change_taken_as_resolved": "57%"}, "mean bond length": {"bar": "missed, with an error in a change of 2.7% among films, against a bar of 2% and 22% for predicting no change", "least_change_taken_as_resolved": "4%"}, "mean coordination number": {"bar": "missed, with an error in a change of 13% (15% among films), against a bar of 10% and 69% for predicting no change", "least_change_taken_as_resolved": "17%"}}}, "atoms_in_the_cell": {"Ga": 2, "O": 67, "Si": 5, "Sn": 27}, "density_g_per_cm3": 5.718, "youngs_modulus_gpa": 87.802, "mean_coordination": 5.294, "mean_bond_length_angstrom": 1.995, "formation_energy_ev_per_atom": -1.863, "bulk_modulus_gpa": 68.788, "shear_modulus_gpa": 34.104, "failures": [], "structure_from_the_learned_potential": {"cubic_cell_side_angstrom": 11.04, "positions_angstrom": {"Ga": [[3.551, 2.984, 0.876], [1.109, 4.601, 1.826]], "O": [[6.06, 6.838, 1.275], [8.181, 0.944, 1.297], [0.89, 9.067, 3.614], [3.541, 5.531, 8.947], [2.615, 4.73, 5.885], [8.469, 10.359, 6.169], [4.579, 6.744, 6.997], [0.898, 5.687, 3.28], [5.033, 0.402, 8.499], [5.338, 8.718, 5.39], [9.768, 10.225, 2.419], [7.89, 2.557, 3.698], [10.97, 1.332, 10.931], [1.729, 3.183, 7.603], [10.727, 1.906, 3.24], [8.587, 10.891, 8.977], [10.355, 2.019, 8.567], [10.763, 10.885, 5.143], [7.833, 3.989, 0.609], [7.22, 10.984, 3.646], [10.226, 4.214, 1.852], [1.148, 6.531, 7.883], [4.497, 1.351, 1.383], [3.952, 2.824, 6.327], [5.863, 0.765, 5.575], [0.82, 7.313, 10.375], [3.224, 2.221, 10.208], [1.302, 0.299, 8.782], [9.655, 8.562, 4.593], [3.557, 10.799, 3.894], [6.372, 6.097, 9.363], [2.251, 5.657, 0.707], [9.536, 2.215, 5.743], [5.319, 9.856, 2.299], [6.245, 10.429, 10.898], [10.678, 9.076, 7.118], [2.132, 3.136, 1.925], [0.098, 9.635, 10.678], [5.915, 4.896, 5.865], [8.305, 5.934, 2.24], [3.903, 7.606, 10.751], [8.043, 4.199, 8.872], [6.048, 8.674, 8.444], [9.455, 5.935, 10.881], [3.251, 10.523, 10.93], [8.773, 4.831, 4.759], [5.792, 3.693, 2.712], [2.425, 9.896, 6.052], [6.492, 6.392, 3.895], [3.72, 6.671, 3.101], [8.948, 7.89, 9.209], [10.444, 7.745, 1.981], [8.342, 9.05, 0.296], [7.889, 6.99, 6.725], [2.808, 8.548, 8.674], [1.399, 7.223, 5.422], [7.375, 2.223, 6.937], [6.199, 2.287, 10.733], [4.694, 4.465, 0.374], [1.559, 0.26, 2.445], [5.297, 3.531, 8.39], [0.49, 3.812, 5.335], [0.813, 3.988, 10.149], [1.98, 1.775, 5.146], [7.604, 8.473, 2.784], [2.475, 8.677, 1.606], [9.948, 5.049, 7.389]], "Si": [[9.018, 5.027, 1.107], [9.897, 9.686, 5.797], [2.194, 3.052, 6.037], [7.1, 7.001, 2.478], [10.339, 8.876, 3.143]], "Sn": [[10.007, 7.907, 0.009], [3.403, 10.564, 1.911], [6.283, 4.186, 10.049], [1.69, 5.651, 9.708], [7.941, 1.014, 5.265], [8.379, 6.152, 8.422], [7.352, 10.158, 1.716], [4.797, 0.769, 10.397], [1.574, 8.492, 7.058], [4.659, 7.374, 8.928], [1.892, 7.363, 3.319], [5.419, 1.8, 7.242], [0.652, 5.541, 6.227], [2.133, 8.867, 10.612], [4.24, 4.732, 7.114], [1.344, 2.245, 9.328], [1.614, 10.982, 4.589], [7.444, 9.426, 9.553], [6.932, 2.419, 1.668], [6.198, 7.06, 5.81], [9.957, 3.412, 4.092], [4.162, 6.275, 1.217], [5.438, 10.279, 4.314], [6.91, 4.374, 4.21], [10.464, 0.064, 9.345], [9.15, 3.127, 7.512], [10.777, 0.759, 1.725]]}}, "structure_relaxed_by_dft": {"cubic_cell_side_angstrom": 10.979, "positions_angstrom": {"Ga": [[3.562, 2.976, 0.909], [1.114, 4.544, 1.837]], "O": [[6.052, 6.824, 1.282], [8.131, 0.942, 1.274], [0.858, 9.051, 3.597], [3.514, 5.509, 8.898], [2.575, 4.754, 5.853], [8.364, 10.312, 6.182], [4.535, 6.733, 6.948], [0.88, 5.637, 3.304], [4.978, 0.393, 8.403], [5.334, 8.687, 5.376], [9.679, 10.163, 2.395], [7.838, 2.541, 3.655], [10.911, 1.274, 10.774], [1.772, 3.182, 7.597], [10.656, 1.845, 3.205], [8.537, 10.865, 8.949], [10.337, 1.954, 8.417], [10.656, 10.854, 5.123], [7.762, 3.937, 0.625], [7.188, 10.924, 3.614], [10.18, 4.156, 1.83], [1.123, 6.523, 7.85], [4.552, 1.352, 1.406], [3.923, 2.837, 6.234], [5.808, 0.794, 5.507], [0.833, 7.239, 10.37], [3.203, 2.202, 10.183], [1.378, 0.259, 8.687], [9.607, 8.51, 4.643], [3.522, 10.746, 3.87], [6.35, 6.077, 9.31], [2.269, 5.578, 0.72], [9.486, 2.185, 5.688], [5.296, 9.755, 2.283], [6.198, 10.36, 10.821], [10.617, 9.192, 7.201], [2.128, 3.069, 1.957], [0.108, 9.571, 10.579], [5.913, 4.867, 5.882], [8.276, 5.862, 2.251], [3.894, 7.57, 10.714], [8.02, 4.157, 8.834], [6.017, 8.633, 8.362], [9.378, 5.889, 10.807], [3.236, 10.474, 10.871], [8.741, 4.793, 4.757], [5.711, 3.672, 2.729], [2.38, 9.887, 6.005], [6.463, 6.356, 3.895], [3.688, 6.632, 3.126], [8.948, 7.864, 9.135], [10.398, 7.688, 1.994], [8.28, 8.964, 0.29], [7.885, 6.962, 6.701], [2.807, 8.524, 8.637], [1.342, 7.247, 5.392], [7.321, 2.232, 6.881], [6.175, 2.251, 10.625], [4.703, 4.444, 0.383], [1.535, 0.255, 2.368], [5.248, 3.519, 8.342], [0.482, 3.776, 5.346], [0.762, 3.941, 10.113], [1.95, 1.788, 5.092], [7.645, 8.415, 2.791], [2.46, 8.618, 1.614], [9.912, 5.027, 7.356]], "Si": [[8.96, 4.962, 1.094], [9.806, 9.67, 5.817], [2.15, 3.064, 5.995], [7.095, 6.955, 2.49], [10.239, 8.826, 3.154]], "Sn": [[9.959, 7.855, 0.016], [3.395, 10.507, 1.899], [6.265, 4.157, 9.985], [1.67, 5.585, 9.658], [7.886, 1.016, 5.219], [8.363, 6.113, 8.403], [7.331, 10.086, 1.705], [4.769, 0.762, 10.306], [1.566, 8.491, 7.041], [4.633, 7.343, 8.884], [1.851, 7.338, 3.285], [5.366, 1.814, 7.172], [0.63, 5.551, 6.169], [2.123, 8.817, 10.564], [4.198, 4.722, 7.071], [1.33, 2.201, 9.29], [1.562, 10.954, 4.521], [7.407, 9.381, 9.478], [6.807, 2.364, 1.656], [6.185, 7.031, 5.807], [9.916, 3.377, 4.053], [4.162, 6.245, 1.244], [5.399, 10.229, 4.283], [6.869, 4.337, 4.206], [10.455, 10.95, 9.12], [9.106, 3.108, 7.45], [10.682, 0.752, 1.642]]}}, "run_times": ["melt and quench on the learned potential PET-MAD-S 1.6 (with VASP's single points, to correct its pressure), 6 runs (100 to 101 atoms): 3,006 to 4,863 s each on 16 vCPUs (AMD EPYC, Intel Xeon).", "r²SCAN+rVV10 relaxation in VASP, 6 runs (100 to 101 atoms): 607 to 1,499 s each on 16 vCPUs (AMD EPYC, Intel Xeon).", "r²SCAN response to a field in VASP, 4 runs (100 to 101 atoms): 1,355 to 2,731 s each on 16 vCPUs (AMD EPYC, Intel Xeon).", "r²SCAN+rVV10 force constants in VASP, 4 runs (100 to 101 atoms): 813 to 2,147 s each on 16 vCPUs (AMD EPYC).", "r²SCAN+rVV10 elastic constants in VASP, 6 runs (100 to 101 atoms): 1,994 to 3,721 s each on 16 vCPUs (AMD EPYC, Intel Xeon).", "HSE06 levels in VASP, 4 runs (100 to 101 atoms): 216 to 385 s each on 16 vCPUs (AMD EPYC, Intel Xeon).", "r²SCAN optical spectrum in VASP, 4 runs (100 to 101 atoms): 1,500 to 2,980 s each on 16 vCPUs (AMD EPYC, Intel Xeon).", "r²SCAN response to a field in VASP (again, by damped steps, as the Born charges had missed their sum rule) (101 atoms): 7,799 s on 16 vCPUs (AMD EPYC)."]}